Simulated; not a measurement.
{"formula": "Ba3Ge2As4", "space_group": "C2/c", "property": "relaxed structure and formation energy", "method": {"name": "r²SCAN+rVV10", "program": "dft"}, "notes": ["A learned potential took the relaxation's first steps, and DFT finished it. No distortion of lower symmetry was looked for, except any that an order of spins or orbitals brings, so the crystal may be unstable against one.", "The hull is built from a list of measured and predicted phases of these elements, in the same method. Most of those were relaxed by a learned potential and then loosely by DFT, which in a few left the potential's cell as it was.", "A label such as Ba1 counts that element's sites, in the structure's order.", "The formation energy is relative to bcc Ba, diamond Ge and grey As."], "caution": "Some of these results are doubtful; see the notes after them.", "structure": {"cell": {"a": 15.773, "b": 9.06, "c": 7.822, "beta": 88.31}, "sites": [["Ba", "4e", 0, 0.0172, 0.25], ["Ba", "8f", 0.1303, 0.3938, 0.8963], ["Ge", "8f", 0.1889, 0.1541, 0.5075], ["As", "8f", 0.0573, 0.2782, 0.5063], ["As", "8f", 0.2135, 0.0665, 0.8237]], "relaxed_in": "r²SCAN+rVV10", "before_relaxation": {"source": "a calculated one from the Alexandria database", "space_group": "C2/c", "cell": {"a": 15.824, "b": 9.041, "c": 8.244, "beta": 90.28}, "sites": [["Ba", "4e", 0, 0.0198, 0.25], ["Ba", "8f", 0.1326, 0.4008, 0.886], ["Ge", "8f", 0.1879, 0.1516, 0.5085], ["As", "8f", 0.0542, 0.2765, 0.5138], ["As", "8f", 0.213, 0.0654, 0.8229]]}}, "values": {"formation_energy_eV_per_atom": -0.878, "energy_above_hull_meV_per_atom": 85, "cohesive_energy_eV_per_atom": 3.88, "band_gap_eV": 0.1, "gap_is_direct": false, "least_direct_gap_eV": 0.11, "density_g_per_cm3": 5.09, "volume_Å3_per_atom": 31.04, "magnetic_order": "none", "dimensions_of_bonding": 3, "is_polar": false, "nearest_neighbours_Å": {"Ge–As": 2.36, "Ba–As": 3.21}, "neighbours": {"Ba1": "6 As (2 at 3.25, 2 at 3.39 and 2 at 3.52 Å)", "Ba2": "6 As at 3.21 to 3.45 Å", "Ge": "3 As (1 at 2.36, 1 at 2.49 and 1 at 2.64 Å) and 1 Ge at 2.60 Å [GeAs₃, with angles of 106, 107 and 120°]", "As1": "1 Ge at 2.36 Å and 5 Ba at 3.21 to 3.45 Å", "As2": "2 Ge at 2.49 and 2.64 Å (139° apart) and 4 Ba at 3.29 to 3.52 Å"}, "shortest_distances_of_other_pairs_Å": {"Ba–Ge": 3.79, "Ba–Ba": 3.92}, "lowest_mixture_of_other_formulas": [{"formula": "BaGe2As2", "space_group": "P4_2mc", "share_of_atoms": 0.37, "formation_energy_eV_per_atom": -0.634, "structure_is_from": "the Materials Project"}, {"formula": "Ba2GeAs2", "space_group": "P2_1/c", "share_of_atoms": 0.37, "formation_energy_eV_per_atom": -1.112, "structure_is_from": "the Materials Project"}, {"formula": "Ba3As4", "space_group": "Fdd2", "share_of_atoms": 0.259, "formation_energy_eV_per_atom": -1.213, "structure_is_by_analogy": true}], "energy_above_that_mixture_meV_per_atom": 82}, "notes_on_the_results": {"notes": ["With a gap as narrow as this crystal's, r²SCAN+rVV10 can put the wrong valley lowest, as it does in Ge.", "Through its 6 As, Ba1 shares faces with 2 Ba, edges with 2 Ba and 4 Ge, and corners with 12 Ba (Ba–As–Ba 96 to 161°). Through its 6 As, Ba2 shares a face with 1 Ba, edges with 5 Ba and 2 Ge, and corners with 8 Ba (Ba–As–Ba 96 to 161°) and 5 Ge. Through its 3 As, Ge shares edges with 4 Ba, and corners with 5 Ba and 2 Ge (Ge–As–Ge 139°).", "The crystal lies 85 meV per atom above another structure of this formula, one built by analogy with a form of Ba₃Si₂As₄, in space group C2/c too but with its atoms arranged differently. That structure has a formation energy of −0.963 eV per atom and 31.0 Å³ per atom, and is listed with 18 atoms in its primitive cell. On its own mesh of k-points, that structure's gap is 0.9 eV in r²SCAN+rVV10 (a full calculation, which looks between those k-points, may find it up to 1 eV narrower, or closed).", "No moments survive from a start with parallel spins.", "The band gap is indirect, from the zone-boundary point k = (1, 0, 0) to a point near k = (0.9, 0, −0.13). At their nearest, the two edges' k-points lie 0.12 Å⁻¹ apart. The least direct gap lies at a point near k = (0.9, 0, −0.13). Here k is in the reciprocal axes of the conventional cell.", "In r²SCAN+rVV10, a gap as narrow as this crystal's is often half the real one, or less."], "on_the_method": {"known_error": "On compounds with a large volume per atom in our tests, it missed measured formation enthalpies by 0.06 eV per atom and volumes by 1.7% on average. Its competing phases and elements may have used any of our builds. Put on one zero, their energies agreed within 0.13 meV per atom in nine of ten, but about one magnetic run in fifty ended in another state."}}, "run_times": {"relaxation_and_ground_state": ["The learned potential PET-MAD, first guess at the structure, which DFT may not use (18 atoms): 12 s on 4 vCPUs (AMD EPYC).", "r²SCAN+rVV10 single point, 3 runs (18 atoms): from 6 s (24 k-points, spin-polarised, light settings) to 27 s (18 k-points, spin-polarised) on 16 vCPUs, summing to 50 s.", "r²SCAN+rVV10 single point (18 atoms, 24 k-points, light settings): 26 s on 4 vCPUs (Intel Xeon).", "r²SCAN+rVV10 relaxation (18 atoms, 36 k-points, 7 steps): 27 s on 16 vCPUs (Intel Xeon).", "r²SCAN+rVV10 single point with band energies, 3 runs (18 atoms, 48 k-points): from 18 s (bands at 11 k-points) to 39 s (bands at 83 k-points) on 16 vCPUs (Intel Xeon), summing to 79 s.", "Together these used 44 vCPU-minutes."]}}